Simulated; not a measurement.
{"formula": "Sc3Ir", "space_group": "Cmcm", "property": "Mössbauer parameters", "of": {"nucleus": "193Ir"}, "method": {"name": "r²SCAN", "program": "dft", "known_error": "These runs use's own PAW data, which differ from the ground state's."}, "notes": ["Spin–orbit coupling is left out, which can move the gradients at and beside Ir. In our tests it moved some heavy elements' by next to nothing, and Bi's in Bi₂Se₃ by over half."], "caution": "The crystal's structure or ground state is in some doubt; see the notes after the results.", "structure": {"cell": {"a": 3.638, "b": 11.078, "c": 8.464}, "sites": [["Sc", "4c", 0, 0.0659, 0.25], ["Sc", "8f", 0, 0.3598, 0.0645], ["Ir", "4c", 0, 0.7431, 0.25]], "relaxed_in": "r²SCAN", "starting_structure": "a calculated one from the Alexandria database"}, "values": {"sites": {"Ir": {"isomer_shift_mm_per_s": 2.78, "quadrupole_splitting_mm_per_s": 3.21, "Vzz_1e21_V_per_m2": 20.8, "asymmetry": 0.06, "Vzz_axis": "along a"}}}, "ground_state": {"method": "r²SCAN", "program": "dft", "energy_above_hull_meV_per_atom": 73, "magnetic_order": null}, "notes_on_the_results": {"notes": ["The parameters are for atoms at rest. Velocities are for the γ ray of 73 keV. The splitting has the sign of eQVzz, for the ground level's tabulated quadrupole moment Q of +751 mb (Stone, IAEA, INDC(NDS)-0833, 2021).", "By Löwdin's projections in the DFT code, Ir's d orbitals hold 8.19 electrons, and dxy + dx²−y² − (dxz + dyz)/2 − dz² is −0.03, with z along the axis of Vzz. These counts move charge from anions to cations, so they compare only between sites with like neighbours, and to about 0.03 electron. A positive imbalance makes Vzz more positive, but uneven p orbitals, which aren't counted, often outweigh it.", "The isomer shift is against Ir metal, from the density at the nucleus by a straight line that is fitted to the measured shifts of 7 sites. So few sites make the known error itself unsure, and five of them are complex ions, which we calculated in salts of our own choice.", "The remaining notes are on the crystal's structure and ground state.", "Another structure of this formula, one built by analogy with a form of Lu₃Ir, in space group Pnma, lies 37 meV per atom below the crystal."]}, "run_times": {"this_property": ["r²SCAN single point with electric field gradients (8 atoms, 2,304 k-points): 4.4 min on 4 vCPUs (Intel Xeon).", "r²SCAN single point with electric field gradients on a coarser k-mesh as a check (8 atoms, 1,080 k-points): 45 s on 4 vCPUs (Intel Xeon).", "r²SCAN single point (8 atoms, 576 k-points): 25 s on 4 vCPUs (AMD EPYC).", "Together these used 22 vCPU-minutes."]}}